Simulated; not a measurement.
{"formula": "MnAu6Al2", "space_group": "C2/m", "property": "Bader charges", "method": {"name": "r²SCAN, with Bader's analysis of the density", "program": "our DFT code", "known_error": "In our tests on over 100 crystals, our DFT code's and VASP's mean charges of an element differed by 0.01 e in the median, and by about 0.3 e at most, in perchlorates, where our DFT code's match a calculation with all the electrons."}, "notes": ["Sites are numbered by element in the order of the structure's list, and are given only where an element's atoms differ by 0.05 e or more.", "A Bader charge is not an oxidation state: in a salt it's usually smaller, and in an alloy it also counts how the atoms share the space.", "Our own script averages the atoms' charges, and gives any maximum of the density on a bond between two like atoms of a non-metal or metalloid to those atoms.", "Electrons between the atoms, as in an electride, count as an atom's unless the density has a maximum there.", "The values leave out spin–orbit coupling.", "The remaining notes are on the crystal's structure and ground state.", "r²SCAN can give a metal moments that are too large, or that the real one lacks, and can choose the wrong order."], "values": {"mean_charges_e": {"Mn": 1.05, "Au": -0.82, "Al": 1.95}, "charges_of_unlike_sites_e": {"Au1": -1.02, "Au2": -0.65, "Au3": -0.81}, "mean_basin_volumes_Å3": {"Mn": 10.8, "Au": 20.9, "Al": 6.5}}, "structure": {"cell": {"a": 8.982, "b": 4.721, "c": 8.316, "beta": 122.32}, "sites": [["Mn", "2a", 0, 0, 0], ["Au", "4i", 0.0354, 0, 0.3552], ["Au", "4i", 0.331, 0, 0.3244], ["Au", "4i", 0.3255, 0, 0.9709], ["Al", "4i", 0.3556, 0, 0.6781]], "relaxed_in": "r²SCAN", "starting_structure": "a calculated one from the Open Quantum Materials Database"}, "ground_state": {"method": "r²SCAN", "program": "our DFT code", "energy_above_hull_meV_per_atom": 4, "magnetic_order": "antiferromagnetic"}, "run_times": {"this_property": ["Our DFT code, r²SCAN single point with Bader charges (18 atoms, 324 k-points, spin-polarised): 64 s on 16 vCPUs (AMD EPYC)."]}}